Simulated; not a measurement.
{"material": "amorphous SiO₂/largely crystalline HfO₂ with an oxide layer of 75% Pm and 25% Mg", "family": "dipole layers between amorphous silica and largely crystalline hafnia", "design": {"dopant": "Pm", "codopant": "Mg", "share": 25}, "added_cations_1e14_per_cm2": {"Mg": 1.81, "Pm": 5.44}, "method": "Learned potentials made this structure. NEP89 quenched the two films, and PET-MAD relaxed them, and then, with every mass set to 25 u, melted the middle of the stack at 5000 K, held it at 3200 K for 4.5 ps, cooled it to 1400 K in 9 ps and then to 100 K, and relaxed it. r²SCAN in our DFT code at 500 eV (PAW, Γ point, dipole correction) then relaxed it for up to 12 steps, towards 0.12 eV/Å. Atoms tagged 0 stayed where the potentials put them, and those tagged 2 moved as one body. The undoped stacks' and crystalline oxides' values were calculated beforehand in our DFT code, with the same PAW files. A threshold shift is the vacuum step of a blank, which is the same stack with a layer of HfO₂, less this stack's. The learned potential is poor for open 4f shells, so it melted La in place of Pm, and only the DFT relaxation tells the two apart. There Pm is trivalent, with its 4f electrons held in the core, so their levels are left out of the gap.", "check_against_measurements": "This method missed its check: for six elements, differences between mean shifts were 0.32 V off, where 0.25 was allowed and predicting no change gives 0.44. That supports a large change's direction, and not its size. The other quantities are unchecked. No measured shift was compared for Pm.", "limits": "There is no silicon channel, gate metal or fixed charge, and the layer was put at the interface by hand. The potentials have no explicit long-range electrostatics. PET-MAD's energies favour large dipoles more than r²SCAN's do, so it probably exaggerates differences between layers. The slab's free faces can set its gap. The melt's height is fixed by an assumed volume for each oxide, which the added thickness mostly repeats.", "note": "This is one small glass. Its step scatters from glass to glass by 0.6 to 1.2 V, depending on the layer, so only the mean of many is a prediction. A state's shares are as our DFT code divides it among the atoms, and another division would give other shares.", "caution": "Some of these results are doubtful; see the notes after them.", "zero_of_the_shifts": "The blank only adds HfO₂ to HfO₂, which should shift nothing, yet its vacuum step lies 0.26 ± 0.05 V from that of the stack with no layer, for an unknown cause. So the zero of these shifts is unsure by about that much, and those from the blank were mostly more negative than the measured ones.", "threshold_shift_of_all_cells_V": {"mean": -0.619, "standard_error": 0.078, "cells": 128, "mean_from_the_stack_with_no_layer": -0.355}, "r2SCAN": {"vacuum_step_hafnia_less_silica_eV": -0.587, "slab_gap_eV": 3.818, "highest_filled_state_shares": {"Si": 0.02, "O": 0.96, "Hf": 0.01, "Mg": 0.01, "Pm": 0.01}, "lowest_empty_state_shares": {"Si": 0.0, "O": 0.45, "Hf": 0.55, "Mg": 0.0, "Pm": 0.0}, "threshold_shift_V": -0.922, "largest_force_left_eV_per_angstrom": 0.206, "dopants": {"Mg": {"effective_coordination_number": 4.07, "oxygen_bond_angstrom": 2.036, "share_of_its_oxygens_on_Si": 0.33, "share_of_its_oxygens_on_Hf": 0.78}, "Pm": {"effective_coordination_number": 5.53, "oxygen_bond_angstrom": 2.358, "share_of_its_oxygens_on_Si": 0.35, "share_of_its_oxygens_on_Hf": 0.73}}, "Si_O_Si_bridges": 41, "oxygens_on_one_Si": 13, "O_O_bonds": 0}, "structure_from_the_learned_potentials": {"cell_angstrom": [10.5, 10.5, 29.0], "elements": "Si O O O O O O Si O Si O O Si O Si Si O O O O O O O Si O Si Si Si O Si O O Si O Si O O O Si Si O O O O O O Si Si O O O O O O Si Si O O O O O Si Si O O O O Si O Si O Si O Hf Hf O Hf Hf Hf O O Hf Hf O O Hf Hf O Hf O O O O O O O Hf O Hf Hf O O O Hf O O O O O O Hf O O Hf O O O Hf O O O Hf O O O Hf O Hf O O O O O O O Hf Hf O Hf Hf O O O O Mg O Pm O Pm O Pm O O O O O O Mg Pm O Pm Pm O", "tags": "0001010101010001011001101010100111000001011010011110001100101100101111101222212122212212112121222111122122112211111112222221122111212121122121111111111111111111111", "positions_angstrom": [[4.192, 7.309, 6.152], [10.113, 2.678, 6.828], [5.676, 0.878, 5.03], [4.045, 4.974, 12.1], [7.445, 2.252, 6.536], [6.216, 6.698, 14.437], [2.158, 2.069, 6.307], [7.06, 9.467, 9.859], [2.629, 6.923, 5.925], [0.566, 0.395, 11.417], [1.363, 6.406, 8.253], [10.165, 4.684, 9.932], [7.486, 5.762, 8.486], [6.693, 7.176, 8.373], [5.198, 10.013, 5.849], [1.417, 7.9, 11.502], [8.448, 8.192, 6.286], [7.618, 5.166, 9.959], [0.398, 7.084, 10.548], [10.499, 6.681, 5.885], [5.989, 3.708, 5.162], [3.262, 2.757, 10.677], [1.126, 7.58, 13.041], [3.377, 1.341, 7.102], [7.753, 8.752, 11.156], [1.363, 6.176, 6.625], [3.294, 8.108, 17.094], [5.959, 2.256, 5.912], [4.469, 8.913, 14.121], [1.162, 3.162, 6.988], [6.44, 9.789, 6.87], [6.951, 0.56, 10.314], [0.84, 5.779, 9.676], [2.988, 7.476, 11.284], [8.837, 1.728, 7.133], [5.156, 6.067, 5.793], [8.263, 9.516, 8.689], [6.666, 4.734, 7.532], [5.213, 7.354, 8.99], [8.309, 1.459, 10.278], [4.788, 8.552, 5.246], [2.252, 5.218, 18.013], [4.719, 6.163, 9.91], [4.737, 2.256, 7.012], [9.359, 0.355, 11.176], [1.644, 3.34, 8.544], [6.424, 5.077, 5.938], [5.519, 8.04, 14.992], [6.749, 9.037, 15.408], [8.442, 2.875, 10.994], [0.869, 0.687, 12.938], [8.926, 6.031, 7.803], [8.643, 1.626, 8.74], [3.774, 10.405, 6.518], [3.656, 3.348, 12.188], [8.809, 4.485, 10.86], [4.245, 7.67, 7.75], [7.83, 5.786, 5.438], [5.575, 8.816, 9.709], [1.404, 4.589, 6.302], [9.36, 9.0, 13.266], [8.385, 9.746, 12.269], [8.938, 6.659, 6.292], [8.978, 0.225, 6.52], [0.951, 1.529, 10.356], [2.813, 1.052, 8.6], [8.866, 5.132, 12.3], [2.217, 2.21, 9.594], [1.246, 9.468, 11.091], [3.492, 5.96, 10.961], [2.347, 3.255, 13.138], [8.029, 9.513, 7.078], [7.485, 0.267, 13.056], [9.545, 1.535, 23.543], [4.297, 9.368, 22.442], [0.798, 7.93, 23.967], [6.046, 1.533, 23.544], [6.753, 2.982, 16.704], [9.545, 6.784, 23.542], [4.773, 6.759, 19.809], [2.547, 8.252, 22.15], [7.794, 9.371, 22.445], [2.546, 6.781, 23.539], [4.153, 4.328, 20.233], [0.792, 5.489, 23.909], [0.796, 4.118, 22.441], [9.441, 6.144, 19.829], [7.791, 5.491, 23.916], [1.605, 1.299, 20.245], [2.87, 1.378, 18.75], [7.797, 2.684, 23.969], [0.752, 9.929, 20.33], [6.046, 3.004, 22.154], [3.348, 9.766, 17.105], [7.797, 7.933, 23.97], [4.295, 7.93, 23.968], [7.794, 4.121, 22.444], [4.978, 2.627, 12.691], [4.579, 0.135, 18.459], [6.024, 5.104, 19.758], [7.842, 9.152, 20.366], [2.546, 3.001, 22.148], [4.294, 2.68, 23.968], [0.618, 6.656, 17.2], [7.791, 0.242, 23.918], [9.534, 0.282, 21.958], [7.991, 4.289, 20.239], [0.746, 0.187, 15.609], [0.798, 2.68, 23.967], [2.541, 0.277, 21.957], [2.774, 6.009, 19.77], [4.446, 9.623, 20.268], [9.93, 2.478, 14.661], [1.448, 2.043, 14.431], [5.38, 1.774, 17.757], [0.86, 6.232, 20.205], [5.201, 3.574, 15.511], [0.796, 9.368, 22.441], [9.544, 8.256, 22.154], [6.041, 0.281, 21.958], [0.792, 0.239, 23.911], [4.296, 4.119, 22.441], [2.542, 5.527, 21.956], [7.082, 1.474, 15.506], [5.998, 9.238, 18.213], [6.046, 6.782, 23.543], [6.04, 5.53, 21.956], [6.028, 8.333, 19.947], [8.33, 1.346, 19.834], [0.716, 3.128, 20.352], [4.296, 0.239, 23.913], [9.853, 5.024, 18.201], [6.047, 8.255, 22.154], [8.701, 2.741, 17.488], [9.533, 5.531, 21.957], [9.796, 3.781, 16.106], [9.364, 2.874, 19.385], [9.545, 3.006, 22.154], [2.546, 1.532, 23.541], [9.343, 10.185, 19.409], [4.295, 5.488, 23.912], [9.843, 7.672, 18.603], [4.694, 7.563, 16.43], [8.766, 9.937, 17.548], [6.24, 4.81, 14.414], [5.904, 4.455, 17.957], [2.146, 9.33, 14.371], [2.075, 7.667, 16.096], [3.576, 3.533, 17.257], [2.199, 5.216, 10.355], [8.911, 0.144, 15.258], [0.198, 1.254, 18.706], [3.132, 0.987, 14.71], [7.933, 4.418, 15.542], [0.344, 5.39, 15.616], [9.75, 7.639, 15.978], [1.459, 2.779, 16.381], [1.489, 0.907, 17.226], [9.593, 6.654, 13.851], [2.668, 7.668, 18.515], [7.796, 7.846, 17.147], [5.398, 0.868, 14.088], [7.334, 6.722, 19.392]]}, "structure_after_r2SCAN": {"cell_angstrom": [10.5, 10.5, 29.0], "elements": "Si O O O O O O Si O Si O O Si O Si Si O O O O O O O Si O Si Si Si O Si O O Si O Si O O O Si Si O O O O O O Si Si O O O O O O Si Si O O O O O Si Si O O O O Si O Si O Si O Hf Hf O Hf Hf Hf O O Hf Hf O O Hf Hf O Hf O O O O O O O Hf O Hf Hf O O O Hf O O O O O O Hf O O Hf O O O Hf O O O Hf O O O Hf O Hf O O O O O O O Hf Hf O Hf Hf O O O O Mg O Pm O Pm O Pm O O O O O O Mg Pm O Pm Pm O", "tags": "0001010101010001011001101010100111000001011010011110001100101100101111101222212122212212112121222111122122112211111112222221122111212121122121111111111111111111111", "positions_angstrom": [[4.192, 7.309, 6.152], [10.113, 2.678, 6.828], [5.676, 0.878, 5.03], [3.957, 5.023, 12.133], [7.445, 2.252, 6.536], [5.455, 6.569, 14.315], [2.158, 2.069, 6.307], [7.052, 9.506, 9.857], [2.629, 6.923, 5.925], [0.511, 0.444, 11.405], [1.363, 6.406, 8.253], [10.158, 4.696, 9.911], [7.486, 5.762, 8.486], [6.693, 7.176, 8.373], [5.198, 10.013, 5.849], [1.373, 7.995, 11.456], [8.448, 8.192, 6.286], [7.624, 5.226, 9.979], [0.372, 7.1, 10.547], [10.499, 6.681, 5.885], [5.989, 3.708, 5.162], [3.279, 2.738, 10.708], [1.033, 7.785, 13.008], [3.377, 1.341, 7.102], [7.726, 8.849, 11.199], [1.363, 6.176, 6.625], [2.948, 8.334, 17.118], [5.959, 2.256, 5.912], [4.188, 9.036, 14.073], [1.162, 3.162, 6.988], [6.44, 9.789, 6.87], [6.911, 0.612, 10.258], [0.828, 5.795, 9.683], [2.932, 7.534, 11.258], [8.837, 1.728, 7.133], [5.156, 6.067, 5.793], [8.263, 9.516, 8.689], [6.666, 4.734, 7.532], [5.213, 7.354, 8.99], [8.265, 1.525, 10.274], [4.788, 8.552, 5.246], [1.959, 5.548, 17.969], [4.699, 6.194, 9.938], [4.737, 2.256, 7.012], [9.29, 0.445, 11.201], [1.644, 3.34, 8.544], [6.424, 5.077, 5.938], [5.127, 7.994, 14.924], [6.482, 8.872, 15.264], [8.398, 2.944, 10.978], [0.799, 0.673, 12.929], [8.926, 6.031, 7.803], [8.643, 1.626, 8.74], [3.774, 10.405, 6.518], [3.524, 3.398, 12.229], [8.822, 4.545, 10.879], [4.245, 7.67, 7.75], [7.83, 5.786, 5.438], [5.582, 8.826, 9.698], [1.404, 4.589, 6.302], [9.227, 9.2, 13.367], [8.282, 9.899, 12.306], [8.938, 6.659, 6.292], [8.978, 0.225, 6.52], [0.925, 1.582, 10.357], [2.813, 1.052, 8.6], [8.958, 5.209, 12.304], [2.218, 2.216, 9.605], [1.145, 9.526, 10.957], [3.455, 6.017, 10.975], [2.142, 3.346, 13.052], [8.029, 9.513, 7.078], [7.325, 0.408, 13.038], [9.272, 1.856, 23.525], [4.024, 9.689, 22.424], [0.525, 8.25, 23.949], [5.773, 1.854, 23.526], [6.289, 3.037, 16.658], [9.272, 7.105, 23.524], [4.547, 6.987, 19.859], [2.274, 8.572, 22.132], [7.522, 9.692, 22.427], [2.273, 7.102, 23.521], [3.866, 4.583, 20.147], [0.52, 5.809, 23.891], [0.523, 4.438, 22.423], [9.168, 6.418, 19.803], [7.518, 5.812, 23.898], [1.287, 1.618, 20.256], [2.596, 1.597, 18.822], [7.524, 3.004, 23.951], [0.428, 10.26, 20.294], [5.773, 3.324, 22.136], [3.0, 10.009, 17.033], [7.524, 8.253, 23.952], [4.022, 8.25, 23.95], [7.521, 4.442, 22.426], [4.842, 2.834, 12.953], [4.24, 0.295, 18.469], [5.784, 5.344, 19.718], [7.588, 9.447, 20.32], [2.273, 3.322, 22.13], [4.021, 3.001, 23.95], [0.183, 6.679, 17.06], [7.518, 0.562, 23.9], [9.261, 0.602, 21.94], [7.753, 4.598, 20.219], [0.526, 0.344, 15.598], [0.525, 3.0, 23.949], [2.268, 0.598, 21.939], [2.493, 6.33, 19.734], [4.204, 9.88, 20.283], [9.715, 2.435, 14.565], [1.356, 2.129, 14.45], [5.07, 1.952, 17.909], [0.581, 6.546, 20.198], [4.662, 3.616, 15.682], [0.523, 9.688, 22.423], [9.272, 8.576, 22.136], [5.768, 0.601, 21.94], [0.52, 0.559, 23.893], [4.023, 4.439, 22.423], [2.27, 5.848, 21.938], [6.694, 1.414, 15.578], [5.684, 9.434, 18.175], [5.773, 7.102, 23.525], [5.767, 5.851, 21.938], [5.764, 8.57, 19.936], [8.048, 1.736, 19.72], [0.416, 3.456, 20.306], [4.023, 0.559, 23.895], [9.557, 5.205, 18.227], [5.774, 8.575, 22.136], [8.384, 3.014, 17.271], [9.26, 5.852, 21.939], [9.115, 3.91, 15.649], [9.142, 3.234, 19.174], [9.272, 3.326, 22.136], [2.273, 1.852, 23.523], [9.025, 10.576, 19.382], [4.022, 5.808, 23.894], [9.579, 7.808, 18.432], [4.282, 7.744, 16.395], [8.53, 10.191, 17.491], [5.445, 4.642, 14.154], [5.706, 4.613, 17.955], [1.926, 9.478, 14.431], [1.648, 7.898, 16.216], [3.305, 3.718, 17.54], [2.191, 5.238, 10.35], [8.714, 0.319, 15.24], [-0.072, 1.59, 18.636], [2.976, 0.985, 14.435], [7.301, 4.309, 15.135], [-0.092, 5.412, 15.424], [9.298, 7.634, 15.842], [1.636, 2.776, 16.319], [1.286, 1.034, 17.235], [9.54, 6.889, 13.713], [2.593, 8.039, 18.639], [7.534, 8.19, 17.18], [5.211, 0.768, 14.052], [7.066, 7.002, 19.29]]}, "notes_on_the_results": {"known_limit": "Where our DFT code holds a lanthanide's 4f shell in the core, it uses pslibrary's PAW files with an added f projector. That projector was set by agreement with VASP, so a repeat in VASP isn't wholly independent. "}, "run_times": ["melt and quench of 2 cells with the learned potential PET-MAD, 64 runs (163 atoms): 2,687 to 6,973 s each on 4 vCPUs (AMD EPYC, Intel Xeon).", "r²SCAN relaxation in our DFT code, 128 runs (163 atoms): 160 to 1,145 s each on 16 vCPUs (AMD EPYC, Intel Xeon).", "HSE06 single point in our DFT code, 4 runs (163 atoms): 549 to 961 s each on 16 vCPUs (AMD EPYC, Intel Xeon)."]}